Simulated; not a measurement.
{"formula": "Cu3NbTe2S2", "space_group": "Cmm2", "property": "band gap", "method": {"name": "HSE06, without phonons or spin–orbit coupling, but for the values that name the coupling", "program": "dft", "known_error": "In our tests on nine compounds of Cu with an early transition metal, HSE06 was usually too wide, by 0.3 eV on average, and in two such oxides of Ag it was within 0.25."}, "notes": ["The change that spin–orbit coupling makes to the gap is from HSE06 made self-consistent with it.", "Coordinates of k are in the reciprocal axes of the conventional cell."], "values": {"band_gap_eV": 1.7, "gap_type": "indirect", "valence_top_at": "zone-boundary point k = (0, 1, 0.5)", "conduction_bottom_at": "zone-boundary point k = (0, 0, 0.5)", "least_direct_gap_eV": 2.2, "least_direct_gap_at": "zone-boundary point k = (0, 0, 0.5)", "band_gap_with_spin_orbit_eV": 1.63, "least_direct_gap_with_spin_orbit_eV": 2.19}, "structure": {"cell": {"a": 7.96, "b": 8.292, "c": 5.693}, "sites": [["Cu", "2a", 0, 0, 0], ["Cu", "4c", 0.25, 0.25, 0.467], ["Nb", "2a", 0, 0, 0.4872], ["Te", "4d", 0.2726, 0, 0.7507], ["S", "4e", 0, 0.2266, 0.2506]], "relaxed_in": "r²SCAN", "starting_structure": "a calculated one, made by putting other elements into a structure from the Materials Project or the Crystallography Open Database and relaxing it with the learned potential PET-OMat"}, "ground_state": {"method": "r²SCAN", "program": "dft", "energy_above_hull_meV_per_atom": 15, "band_gap_eV": 1.19, "band_gap_with_spin_orbit_eV": 1.13, "magnetic_order": "none"}, "run_times": {"this_property": ["HSE06 single point with band energies, 2 runs (8 atoms): 17 s (3×3×3 k-mesh, bands at 2 k-points) and 44 s (108 k-points, bands at 8 k-points) on 16 vCPUs (AMD EPYC).", "HSE06+SOC single point with band energies (8 atoms, 3×3×3 k-mesh, bands at 2 k-points): 2.9 min on 16 vCPUs (AMD EPYC).", "Together these used 62 vCPU-minutes."]}}